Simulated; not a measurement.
{"formula": "LaNi3PdB", "space_group": "P6/mmm", "property": "orbital make-up of the electronic states", "method": {"name": "r²SCAN, with Löwdin's projections of the states", "program": "our DFT code", "known_error": "In our tests on 61 crystals, our DFT code and VASP agreed within 0.05 eV on a centre and 1 point on a share nine times in ten, but another choice of orbitals often changes a share by 10 to 60% of itself, and typically moves a centre by 0.1 eV, or by 0.3 for an early metal's d and 0.7 for a metal's p."}, "notes": ["Our DFT code projects the states on free atoms' orbitals, made orthogonal by Löwdin's method, and our own script averages over energy, so counts and shares are approximate.", "A shell's centre is the mean energy of the middle 80% of its filled states, over all its element's atoms, and its marks are the means around their 10% and 90% points. Its count includes its share of the bonds, so a formally empty shell has one too.", "Energies are from the Fermi level, and states are counted down to −12 eV, or −17 for La 5d and B 2p. A shell may have gaps between its marks, so its centre is a mean and needn't be a level. Weight in a distant band can pull a mark far out, and the centre too.", "Densities of states are of both spins, and are converged to about 5%, except beside narrow peaks and in dips. Those at the Fermi level are averaged over about 0.1 eV, so beside a steep edge they take in its tail.", "The rest of the states lies in shells that aren't named, such as most elements' outer s, or in no orbital, as between the atoms. Most metals' empty p shells aren't projected on, so their neighbours' counts and shares take in part of that weight.", "The d shell of La is wide enough to take in part of the neighbours' states, so its weight in the filled states and at the Fermi level can be too high.", "The f shell of La is empty in the free atom, so its count is mixed in from other states, and its weight in the filled states and at the Fermi level depends much on the projection."], "values": {"filled_shells": {"La 5d": {"electrons_per_atom": 2.3, "centre_eV": -3.18, "lower_mark_eV": -6.7, "upper_mark_eV": -0.8}, "La 4f": {"electrons_per_atom": 0.3, "centre_eV": -2.37, "lower_mark_eV": -4.5, "upper_mark_eV": -0.8}, "Ni 3d": {"electrons_per_atom": 8.8, "centre_eV": -2.2, "lower_mark_eV": -4.0, "upper_mark_eV": -1.0}, "Pd 4d": {"electrons_per_atom": 9.3, "centre_eV": -3.12, "lower_mark_eV": -4.4, "upper_mark_eV": -1.2}, "B 2p": {"electrons_per_atom": 2.7, "centre_eV": -4.36, "lower_mark_eV": -6.6, "upper_mark_eV": -1.6}}, "states_at_the_fermi_level_per_eV_per_atom": 0.42, "mean_states_per_eV_per_atom_in_ranges_from_the_fermi_level": {"−1.5 to 0 eV": 1.06, "−0.3 to 0 eV": 0.35, "0 to 0.3 eV": 0.57, "0 to 1.5 eV": 0.52}, "shares_at_the_fermi_level_percent": {"Ni 3d": 42, "La 5d": 20, "B 2p": 10, "Pd 4d": 7, "La 4f": 2, "the rest": 19}, "states_at_the_fermi_level_per_eV_per_atom_of_its_element": {"La 5d": 0.51, "La 4f": 0.048, "Ni 3d": 0.35, "Pd 4d": 0.19, "B 2p": 0.25}}, "structure": {"cell": {"a": 5.164, "c": 7.155}, "sites": [["La", "1a", 0, 0, 0], ["La", "1b", 0, 0, 0.5], ["Ni", "6i", 0.5, 0, 0.3077], ["Pd", "2c", "1/3", "2/3", 0], ["B", "2d", "1/3", "2/3", 0.5]], "relaxed_in": "r²SCAN", "starting_structure": "a calculated one from the Open Quantum Materials Database"}, "ground_state": {"method": "r²SCAN", "program": "our DFT code", "energy_above_hull_meV_per_atom": 1, "magnetic_order": "none"}, "notes_on_the_results": {"notes": ["Within 1.5 eV of the Fermi level the density of states, per eV and atom and averaged over about 0.1 eV, is highest (2.50) at −1.45 eV. Within 1.5 eV of the Fermi level it is lowest (0.23) at −0.40 eV."]}, "run_times": {"this_property": ["Our DFT code, r²SCAN single point with density of states (12 atoms, 320 k-points, 2,025-point k-mesh for the density of states): 13 s on 16 vCPUs (AMD EPYC)."]}}